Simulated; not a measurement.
{"formula": "RhSbO4", "space_group": "P2_1/c", "property": "spin–orbit splittings at the band edges", "method": {"name": "r²SCAN with spin–orbit coupling", "program": "dft", "known_error": "In our tests on 11 semiconductors with no atom heavier than tellurium, r²SCAN's split-off energies were typically 5% under the measured ones (in Carrier and Wei, arXiv:cond-mat/0403409), while its gaps are usually too narrow, and its spin splittings have had only one test against measurement (Sakano et al., arXiv:1205.3005)."}, "notes": ["The bands, and so the gap, were made self-consistent with spin–orbit coupling, with no atom moved.", "The crystal has an inversion, which with time reversal keeps every level twofold, so no band's spins are split.", "Coordinates of k are in the reciprocal axes of the conventional cell."], "caution": "The crystal's structure or ground state is in some doubt; see the notes after the results.", "structure": {"cell": {"a": 5.54, "b": 4.66, "c": 5.605, "beta": 111.96}, "sites": [["Rh", "2a", 0, 0, 0], ["Sb", "2d", 0.5, 0, 0.5], ["O", "4e", 0.1591, 0.1875, 0.3533], ["O", "4e", 0.3518, 0.6943, 0.6587]], "relaxed_in": "r²SCAN", "starting_structure": "a calculated one from the Alexandria database"}, "values": {"r²SCAN_gap_without_the_coupling_eV": 0.9, "r²SCAN_gap_with_the_coupling_eV": 0.91, "valence_top_at": "near k = (0.17, 0, 0)", "conduction_bottom_at": "near k = (0.4, 0.27, −0.21)", "valence_spin_splitting_meV": 0, "valence_spin_splitting_coefficient_α_eV_Å": 0, "conduction_spin_splitting_meV": 0, "conduction_spin_splitting_coefficient_α_eV_Å": 0}, "ground_state": {"method": "r²SCAN", "program": "dft", "energy_above_hull_meV_per_atom": 5, "magnetic_order": "none"}, "notes_on_the_results": {"notes": ["Without the coupling, neither edge is a threefold level that lies clear of the other bands, so no split-off energy is given.", "The remaining notes are on the crystal's structure and ground state.", "The crystal lies 5 meV per atom above another structure of this formula, one from the Materials Project in space group I4_1md.", "In our tests on compounds of Rh, Ir, Pd, Pt or Au with oxygen or a halogen, so narrow a gap in r²SCAN was typically 45 to 65% narrower than HSE06's, which may itself be too wide."]}, "run_times": {"this_property": ["r²SCAN+SOC single point with band energies (12 atoms, 96 k-points, with a search for the band edges over many further k-points): 11 s on 16 vCPUs (AMD EPYC)."]}}